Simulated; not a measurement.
{"formula": "AlSnSbO6", "space_group": "P-31c", "property": "elastic stiffness", "method": {"name": "r²SCAN, from the stresses under strains of about 1% with the atoms relaxed, at 0 K", "program": "dft", "known_error": "In our tests of r²SCAN on semiconductors and insulators without moments, the bulk modulus was typically 6% from the measured one (167 crystals), and the shear modulus 4%, mostly too high (57)."}, "notes": ["The constants are the independent ones, in Voigt's notation, with x along a and y in the plane of a and b.", "The first three moduli are a polycrystal's, as Hill's means of Reuss's and Voigt's bounds, and they give the sound speeds and the Debye temperature. The hydrostatic bulk modulus is a single crystal's, in the limit of zero pressure. The minimum conductivity is Cahill's estimate of what vibrations alone would carry in the same solid fully disordered, at high temperature, and isn't the crystal's.", "An elastically stable crystal can still have unstable vibrations.", "The values leave out spin–orbit coupling.", "The remaining notes are on the crystal's structure and ground state.", "The gap in r²SCAN is typically 20 to 30% too narrow, by our tests."], "values": {"bulk_modulus_GPa": 214, "shear_modulus_GPa": 122, "young_modulus_GPa": 307, "poisson_ratio": 0.26, "elastically_stable": true, "elastic_constants_GPa": {"C11": 393, "C12": 149, "C13": 141, "C33": 297, "C44": 139, "C15": 9.4}, "density_g_per_cm3": 6.3, "hydrostatic_bulk_modulus_GPa": 212, "bulk_modulus_bounds_GPa": [212, 216], "shear_modulus_bounds_GPa": [120, 124], "universal_anisotropy_index": 0.17, "bulk_over_shear_modulus": 1.76, "young_moduli_along_x_y_z_GPa": [304, 304, 223], "linear_compressibilities_along_x_y_z_per_TPa": [1.29, 1.29, 2.15], "longitudinal_sound_speed_km_per_s": 7.73, "transverse_sound_speed_km_per_s": 4.4, "mean_sound_speed_km_per_s": 4.89, "debye_temperature_K": 662, "minimum_lattice_thermal_conductivity_W_per_m_K": 1.9}, "structure": {"cell": {"a": 4.997, "c": 8.867}, "sites": [["Al", "2c", "1/3", "2/3", 0.25], ["Sn", "2b", 0, 0, 0], ["Sb", "2d", "2/3", "1/3", 0.25], ["O", "12i", 0.0113, 0.3521, 0.1323]], "relaxed_in": "r²SCAN", "starting_structure": "a calculated one from the Alexandria database"}, "ground_state": {"method": "r²SCAN", "program": "dft", "energy_above_hull_meV_per_atom": 42, "magnetic_order": "none"}, "run_times": {"this_property": ["r²SCAN relaxation in a fixed cell for the elastic constants, 4 runs (18 atoms, 144 k-points): from 15 s (5 steps) to 18 s (4 steps) on 16 vCPUs (AMD EPYC), summing to 67 s."]}}